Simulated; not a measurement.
{"material": "amorphous Tm₂O₃ on monolayer MoS₂", "family": "amorphous insulators on monolayer channels", "design": {"channel": "MoS2", "host": "Tm", "guest": null, "share": 0.3, "nitrogen": 0}, "what": "one periodic stack of partly crystallised Tm₂O₃ and monolayer MoS₂, with two interfaces", "formula": "Mo12Tm44H8O70S24", "method": "A stack is periodic, with one perfect trigonal prismatic sheet of 12 formula units between the two faces of a film of the insulator. The film was melted and quenched alone by the learned potential PET-MAD, with every mass set to 25 u, and four hydrogens on each face, which extra anions balance (two H₂O in an oxide). Restraints kept it within 21 Å, the anions apart, and each hydrogen on an anion near its face. That potential, with D3's dispersion, laid the sheet on the film and set the stack's height. Then r²SCAN+rVV10 relaxed its atoms for up to about eight steps at Γ, and r²SCAN at one other k-point lined up the sheet and the film's middle by the potentials at their atoms. The insulator's edges are medians over 6 cells of the glass alone, which PET-MAD quenched and r²SCAN relaxed. They are from PBE0 with 1/ε∞ of exact exchange, in one snapshot of PET-MAD's zero-point and 300 K vibrations. The sheet is cut from the 2H crystal, as r²SCAN+rVV10 relaxes that. Its edges are the free sheet's in HSE06, each moved as spin–orbit coupling moves r²SCAN's. The code is our DFT code, but for the crystal, the spin–orbit shifts and the glass's ε∞, which are VASP's.", "check_against_measurements": {"summary": "This method failed its check, against 20 barriers for holes by photoemission on MoS₂ and WS₂ of one or more layers. A change of insulator was 1.31 eV off (root mean square), where 0.5 was allowed and predicting no change gives 1.28. The values were 1.0 eV off, and the worst, one each of TiO₂ and ZnO, 2.5 eV. Three changes of channel on silica were 0.95 eV off, against 0.57. Six conduction edges by internal photoemission were from 0.4 eV too low to 1.4 eV too high. These figures are from before hydrogen was tethered to the anions in the melt. The channel's gap, which the barrier for electrons subtracts, is unchecked, as are the density, the permittivity and the bonds.", "properties": {}}, "known_limit": "Where our DFT code holds a lanthanide's 4f shell in the core, it uses pslibrary's PAW files with an added f projector. That projector was set by agreement with VASP, so a repeat in VASP isn't wholly independent.", "caveats": ["The barriers rest on the dipoles of the film's faces, which the potential and the assumed amount of hydrogen set, and the standard errors leave that out. The potential feels no long-range field, and nothing keeps a film unpolarised. So a stack's barriers are for the film's middle, between faces whose own can differ by 2 eV. An insulator that is grown on a sheet may meet it quite differently, and its screening of the sheet's gap isn't included.", "A stack has a gap if r²SCAN gives it over 0.3 eV at its one k-point. The others are averaged in, and the mean is unsound if they are the majority.", "The learned potential treated Tm as Lu. DFT has Tm with its 4f shell in the core, so the edges leave out any 4f levels.", "By our own rule, a cell is partly crystallised if its cations' strongest Bragg peak is over half a perfect crystal's. Glassy ones have 0.15 to 0.4 of it, and some lie between.", "The hybrid's gaps of these glasses can miss those of real films by about 2 eV either way. Silica's is 9.9 eV against a measured 8.9 (Afanas'ev and Stesmans, 2000).", "The quick quench leaves defects in some films, such as molecules of water, or silicon with under four anions."], "this_stack": {"electron_barrier_ev": 2.791, "hole_barrier_ev": 0.776, "r2scan_gap_at_one_k_point_ev": 1.533}, "mean_of_all_stacks": {"electron_barrier_ev": 3.193, "hole_barrier_ev": 0.374, "percent_with_a_gap": 100.0}, "partly_crystallised": true, "strongest_bragg_peak_of_the_cations": 0.756, "closest_pair_across_without_hydrogen": {"atoms": "S–O", "angstrom": 2.75}, "hydrogens_on_no_anion": 0, "oxygens_with_two_or_more_hydrogens": 0, "quench_ps": 15.0, "structure_from_learned_potential": {"lattice_angstrom": [[11.0, 0.0, 0.0], [-5.5, 9.526, 0.0], [0.0, 0.0, 22.707]], "sites_fractional": [["Mo", 0.1432, 0.6554, 0.0706], ["S", 0.8099, 0.3225, 0.0035], ["S", 0.8116, 0.3232, 0.1409], ["Mo", 0.3096, 0.9902, 0.0698], ["S", 0.9766, 0.6543, 0.0022], ["S", 0.9774, 0.6573, 0.1393], ["Mo", 0.1419, 0.1549, 0.0701], ["S", 0.8079, 0.8214, 0.006], ["S", 0.812, 0.8231, 0.1407], ["Mo", 0.3117, 0.4895, 0.0717], ["S", 0.9751, 0.1553, 0.0026], ["S", 0.978, 0.1565, 0.1404], ["Mo", 0.4797, 0.8238, 0.0713], ["S", 0.1441, 0.4873, 0.0038], ["S", 0.144, 0.4885, 0.1394], ["Mo", 0.4776, 0.323, 0.0719], ["S", 0.1423, 0.9886, 0.0007], ["S", 0.1405, 0.9875, 0.1367], ["Mo", 0.6421, 0.6549, 0.0733], ["S", 0.3119, 0.3229, 0.0027], ["S", 0.309, 0.3205, 0.1397], ["Mo", 0.8101, 0.9905, 0.0728], ["S", 0.4781, 0.6568, 0.0037], ["S", 0.4764, 0.6569, 0.1413], ["Mo", 0.6451, 0.1557, 0.0724], ["S", 0.312, 0.8229, 0.0017], ["S", 0.312, 0.8252, 0.1369], ["Mo", 0.8108, 0.489, 0.0718], ["S", 0.4797, 0.1577, 0.0036], ["S", 0.4761, 0.1555, 0.1398], ["Mo", 0.977, 0.8213, 0.0703], ["S", 0.6439, 0.4901, 0.004], ["S", 0.6438, 0.4885, 0.1416], ["Mo", 0.9759, 0.3211, 0.0718], ["S", 0.645, 0.9899, 0.0035], ["S", 0.6439, 0.9899, 0.1409], ["O", 0.8202, 0.5119, 0.8822], ["O", 0.3957, 0.3017, 0.5319], ["O", 0.6751, 0.8459, 0.5346], ["O", 0.9032, 0.5735, 0.4884], ["O", 0.1505, 0.6722, 0.2487], ["Tm", 0.4644, 0.4902, 0.5842], ["Tm", 0.0669, 0.6184, 0.4295], ["O", 0.5068, 0.4948, 0.6801], ["O", 0.785, 0.8086, 0.6695], ["O", 0.0247, 0.9481, 0.5191], ["O", 0.0033, 0.6017, 0.3439], ["O", 0.5963, 0.1706, 0.7682], ["O", 0.1606, 0.485, 0.411], ["Tm", 0.9982, 0.6014, 0.8262], ["O", 0.9605, 0.7329, 0.6053], ["Tm", 0.6932, 0.2317, 0.4492], ["O", 0.0605, 0.9519, 0.7211], ["Tm", 0.8035, 0.8281, 0.3307], ["Tm", 0.1791, 0.4905, 0.5756], ["Tm", 0.5783, 0.0647, 0.6864], ["O", 0.2279, 0.7172, 0.586], ["O", 0.2398, 0.032, 0.2475], ["O", 0.1707, 0.1792, 0.4441], ["O", 0.4824, 0.4935, 0.4239], ["O", 0.1736, 0.5918, 0.8694], ["Tm", 0.6933, 0.6083, 0.8558], ["O", 0.906, 0.3835, 0.7985], ["O", 0.3392, 0.244, 0.7459], ["Tm", 0.8424, 0.8449, 0.5768], ["O", 0.243, 0.3582, 0.619], ["O", 0.0156, 0.8833, 0.3336], ["Tm", 0.5075, 0.5238, 0.3288], ["O", 0.063, 0.308, 0.5223], ["Tm", 0.698, 0.9193, 0.4442], ["O", 0.3462, 0.9317, 0.7204], ["O", 0.0653, 0.6295, 0.7231], ["Tm", 0.6938, 0.2992, 0.8476], ["O", 0.6742, 0.2523, 0.2883], ["Tm", 0.7105, 0.5823, 0.4595], ["O", 0.6814, 0.5799, 0.5525], ["O", 0.8661, 0.316, 0.3863], ["Tm", 0.0161, 0.9469, 0.8172], ["O", 0.3189, 0.0413, 0.3623], ["O", 0.5786, 0.7448, 0.3752], ["O", 0.2926, 0.7534, 0.363], ["O", 0.5987, 0.4174, 0.808], ["O", 0.7944, 0.1806, 0.6642], ["O", 0.9736, 0.4283, 0.6076], ["Tm", 0.8307, 0.5074, 0.5802], ["O", 0.9004, 0.0471, 0.7874], ["Tm", 0.1755, 0.8461, 0.3056], ["Tm", 0.4796, 0.1663, 0.5645], ["O", 0.4622, 0.8235, 0.4676], ["Tm", 0.783, 0.4475, 0.3322], ["O", 0.8172, 0.8545, 0.8759], ["Tm", 0.157, 0.1733, 0.5497], ["O", 0.4184, 0.3107, 0.3291], ["Tm", 0.4043, 0.993, 0.8182], ["O", 0.5149, 0.9973, 0.5951], ["O", 0.7843, 0.1479, 0.8711], ["O", 0.7207, 0.6042, 0.3126], ["Tm", 0.1369, 0.8423, 0.5517], ["Tm", 0.3839, 0.6205, 0.8382], ["Tm", 0.9204, 0.7212, 0.701], ["O", 0.3662, 0.5722, 0.5235], ["O", 0.8889, 0.0469, 0.3828], ["O", 0.8871, 0.7105, 0.7938], ["Tm", 0.6877, 0.9299, 0.8217], ["Tm", 0.4703, 0.804, 0.5598], ["Tm", 0.7825, 0.1397, 0.3181], ["O", 0.9467, 0.0726, 0.6022], ["O", 0.2472, 0.0419, 0.594], ["O", 0.8185, 0.7941, 0.4292], ["Tm", 0.3649, 0.2999, 0.8473], ["O", 0.7843, 0.4829, 0.6787], ["Tm", 0.5726, 0.7109, 0.7064], ["Tm", 0.0089, 0.2513, 0.4305], ["O", 0.474, 0.5116, 0.8857], ["Tm", 0.3824, 0.6168, 0.4329], ["Tm", 0.4919, 0.8163, 0.3078], ["O", 0.0087, 0.3057, 0.2872], ["O", 0.7078, 0.9307, 0.2817], ["O", 0.1374, 0.1465, 0.8565], ["O", 0.0498, 0.2864, 0.7225], ["O", 0.4621, 0.1691, 0.8704], ["O", 0.468, 0.129, 0.4698], ["Tm", 0.1549, 0.5282, 0.3119], ["Tm", 0.2703, 0.7252, 0.686], ["Tm", 0.4458, 0.1573, 0.2881], ["O", 0.6493, 0.9328, 0.7256], ["O", 0.1699, 0.8677, 0.8444], ["Tm", 0.9234, 0.3922, 0.7037], ["Tm", 0.5756, 0.3641, 0.7195], ["Tm", 0.8831, 0.0472, 0.6947], ["O", 0.3456, 0.6233, 0.7418], ["O", 0.6041, 0.0304, 0.3826], ["Tm", 0.3862, 0.9394, 0.4211], ["O", 0.3695, 0.5891, 0.2949], ["Tm", 0.2776, 0.3977, 0.7169], ["Tm", 0.8573, 0.2072, 0.5715], ["Tm", 0.0272, 0.2588, 0.8202], ["O", 0.4749, 0.8598, 0.8463], ["O", 0.6592, 0.3927, 0.411], ["O", 0.4261, 0.6725, 0.6342], ["O", 0.4149, 0.9429, 0.2646], ["O", 0.7092, 0.2914, 0.5439], ["O", 0.2499, 0.4028, 0.811], ["Tm", 0.0467, 0.9546, 0.4239], ["Tm", 0.2707, 0.0681, 0.6886], ["O", 0.8052, 0.13, 0.4819], ["O", 0.4935, 0.2021, 0.6565], ["Tm", 0.395, 0.2643, 0.4262], ["O", 0.1657, 0.8359, 0.4559], ["O", 0.6042, 0.7093, 0.799], ["H", 0.4018, 0.93, 0.2224], ["H", 0.1946, 0.6881, 0.2108], ["H", 0.0375, 0.2745, 0.253], ["H", 0.1732, 0.063, 0.2541], ["H", 0.1791, 0.8749, 0.8868], ["H", 0.8377, 0.8858, 0.9162], ["H", 0.1651, 0.5858, 0.9117], ["H", 0.7804, 0.1298, 0.9127]]}, "structure_after_r2scan": {"lattice_angstrom": [[11.0, 0.0, 0.0], [-5.5, 9.526, 0.0], [0.0, 0.0, 22.707]], "sites_fractional": [["Mo", 0.0728, 0.6746, 0.0696], ["S", 0.739, 0.341, 0.0007], ["S", 0.7398, 0.3399, 0.1391], ["Mo", 0.2403, 0.0096, 0.0698], ["S", 0.9057, 0.6757, 0.0019], ["S", 0.9088, 0.6747, 0.1401], ["Mo", 0.0742, 0.1746, 0.0708], ["S", 0.7379, 0.84, 0.0035], ["S", 0.7398, 0.8407, 0.1405], ["Mo", 0.2394, 0.5074, 0.07], ["S", 0.9075, 0.1725, 0.0027], ["S", 0.9066, 0.1743, 0.1398], ["Mo", 0.4066, 0.8413, 0.0688], ["S", 0.0714, 0.5062, 0.0016], ["S", 0.07, 0.5051, 0.1376], ["Mo", 0.4082, 0.3425, 0.0709], ["S", 0.0721, 0.0075, 0.0016], ["S", 0.0745, 0.0086, 0.1394], ["Mo", 0.5732, 0.6736, 0.0715], ["S", 0.241, 0.3412, 0.0014], ["S", 0.2406, 0.3423, 0.1396], ["Mo", 0.7397, 0.0071, 0.0713], ["S", 0.4078, 0.6733, 0.0011], ["S", 0.4056, 0.6755, 0.1389], ["Mo", 0.5731, 0.1753, 0.0695], ["S", 0.2397, 0.8423, 0.0003], ["S", 0.2398, 0.8428, 0.137], ["Mo", 0.7412, 0.508, 0.0713], ["S", 0.4065, 0.1767, 0.001], ["S", 0.4084, 0.1753, 0.139], ["Mo", 0.9067, 0.8413, 0.0716], ["S", 0.5763, 0.509, 0.003], ["S", 0.5743, 0.5077, 0.1407], ["Mo", 0.9049, 0.3392, 0.0698], ["S", 0.5747, 0.0086, 0.0008], ["S", 0.5725, 0.0083, 0.138], ["O", 0.8469, 0.5105, 0.8841], ["O", 0.4158, 0.297, 0.5316], ["O", 0.6956, 0.8393, 0.5332], ["O", 0.9207, 0.5691, 0.488], ["O", 0.1748, 0.6597, 0.2451], ["Tm", 0.4859, 0.4867, 0.585], ["Tm", 0.0825, 0.6091, 0.4282], ["O", 0.5277, 0.4893, 0.6814], ["O", 0.8084, 0.8052, 0.67], ["O", 0.0456, 0.9412, 0.5187], ["O", 0.0233, 0.5968, 0.341], ["O", 0.6192, 0.169, 0.7689], ["O", 0.1781, 0.4767, 0.4102], ["Tm", 0.024, 0.599, 0.8258], ["O", 0.9808, 0.7261, 0.6057], ["Tm", 0.7123, 0.2284, 0.4486], ["O", 0.0826, 0.9466, 0.7223], ["Tm", 0.8228, 0.8248, 0.3301], ["Tm", 0.1991, 0.4842, 0.576], ["Tm", 0.6018, 0.0603, 0.6869], ["O", 0.2504, 0.7128, 0.587], ["O", 0.2435, 0.0184, 0.2447], ["O", 0.188, 0.1725, 0.4452], ["O", 0.5023, 0.4899, 0.4246], ["O", 0.1961, 0.5856, 0.8715], ["Tm", 0.7183, 0.6061, 0.8565], ["O", 0.9299, 0.3797, 0.7999], ["O", 0.3618, 0.2387, 0.7476], ["Tm", 0.863, 0.8389, 0.5765], ["O", 0.2634, 0.3512, 0.6191], ["O", 0.0326, 0.8741, 0.3326], ["Tm", 0.5269, 0.5184, 0.3288], ["O", 0.0819, 0.3022, 0.5222], ["Tm", 0.7183, 0.9146, 0.4436], ["O", 0.3694, 0.928, 0.7206], ["O", 0.0866, 0.6246, 0.7246], ["Tm", 0.7178, 0.2956, 0.8491], ["O", 0.6837, 0.2426, 0.288], ["Tm", 0.7305, 0.5813, 0.4598], ["O", 0.7031, 0.578, 0.5533], ["O", 0.8848, 0.3135, 0.3843], ["Tm", 0.0408, 0.9423, 0.818], ["O", 0.3255, 0.0255, 0.3609], ["O", 0.5995, 0.7389, 0.3745], ["O", 0.3085, 0.7434, 0.3631], ["O", 0.6199, 0.4122, 0.8109], ["O", 0.818, 0.1762, 0.6646], ["O", 0.9927, 0.4227, 0.6079], ["Tm", 0.849, 0.5009, 0.5808], ["O", 0.9257, 0.0435, 0.789], ["Tm", 0.188, 0.8302, 0.3036], ["Tm", 0.5003, 0.1609, 0.5647], ["O", 0.4828, 0.8196, 0.4672], ["Tm", 0.799, 0.4404, 0.3312], ["O", 0.8455, 0.8498, 0.8789], ["Tm", 0.1758, 0.1664, 0.5494], ["O", 0.4325, 0.3029, 0.331], ["Tm", 0.4294, 0.9908, 0.8182], ["O", 0.54, 0.9947, 0.5956], ["O", 0.8035, 0.1416, 0.8716], ["O", 0.7399, 0.5994, 0.311], ["Tm", 0.1568, 0.8344, 0.5517], ["Tm", 0.4055, 0.6169, 0.8392], ["Tm", 0.9416, 0.7163, 0.7015], ["O", 0.3864, 0.5678, 0.5235], ["O", 0.9047, 0.0422, 0.3805], ["O", 0.9096, 0.7064, 0.7952], ["Tm", 0.7124, 0.9257, 0.8227], ["Tm", 0.4914, 0.7991, 0.56], ["Tm", 0.7994, 0.133, 0.3176], ["O", 0.9672, 0.0669, 0.6019], ["O", 0.2689, 0.036, 0.5935], ["O", 0.8416, 0.7918, 0.4279], ["Tm", 0.388, 0.2951, 0.8477], ["O", 0.8071, 0.4789, 0.6797], ["Tm", 0.5952, 0.7071, 0.7073], ["Tm", 0.0277, 0.2445, 0.4298], ["O", 0.4951, 0.5084, 0.8883], ["Tm", 0.4005, 0.6119, 0.4328], ["Tm", 0.5106, 0.8129, 0.3093], ["O", 0.0299, 0.2945, 0.2878], ["O", 0.7238, 0.926, 0.2794], ["O", 0.1614, 0.1418, 0.8594], ["O", 0.0713, 0.2809, 0.724], ["O", 0.4885, 0.164, 0.8736], ["O", 0.4871, 0.125, 0.4687], ["Tm", 0.1732, 0.5177, 0.3126], ["Tm", 0.2913, 0.7205, 0.6867], ["Tm", 0.4513, 0.1461, 0.2888], ["O", 0.6749, 0.9301, 0.7276], ["O", 0.1941, 0.8603, 0.8436], ["Tm", 0.9445, 0.3865, 0.7043], ["Tm", 0.5986, 0.3592, 0.7211], ["Tm", 0.9071, 0.0433, 0.6954], ["O", 0.3687, 0.6203, 0.7431], ["O", 0.6202, 0.0215, 0.3809], ["Tm", 0.4033, 0.9328, 0.4208], ["O", 0.388, 0.5841, 0.2944], ["Tm", 0.3008, 0.3934, 0.7173], ["Tm", 0.8774, 0.2014, 0.571], ["Tm", 0.0508, 0.2565, 0.8206], ["O", 0.4983, 0.8572, 0.847], ["O", 0.6786, 0.3908, 0.4104], ["O", 0.4475, 0.6649, 0.6345], ["O", 0.4223, 0.9299, 0.2636], ["O", 0.7289, 0.2862, 0.5432], ["O", 0.2741, 0.3983, 0.8118], ["Tm", 0.0719, 0.9479, 0.4231], ["Tm", 0.2925, 0.0636, 0.6884], ["O", 0.8255, 0.1269, 0.4803], ["O", 0.5157, 0.1981, 0.6571], ["Tm", 0.4141, 0.263, 0.4292], ["O", 0.1833, 0.8269, 0.4555], ["O", 0.6263, 0.7051, 0.8011], ["H", 0.4321, 0.9353, 0.2211], ["H", 0.2483, 0.6848, 0.2165], ["H", 0.0662, 0.2566, 0.2588], ["H", 0.1739, 0.0423, 0.2565], ["H", 0.2077, 0.8662, 0.886], ["H", 0.8706, 0.8907, 0.9177], ["H", 0.1825, 0.5805, 0.9137], ["H", 0.8042, 0.1281, 0.9135]]}, "definitions": "The barrier for holes is the channel's valence edge less the insulator's, and that for electrons is the insulator's conduction edge less the channel's. By our own rule, the glass's valence edge passes over one filled level for every 20 anions, which in oxides usually puts it 0.2 to 0.7 eV under the highest, and with nitrogen can put it further. Its conduction edge passes over up to as many empty levels that are spread over fewer than ten atoms.", "run_times": ["r²SCAN and HSE06 on the channel in our DFT code, 2 runs (3 to 12 atoms): 8 to 30 s each on 16 vCPUs (AMD EPYC, Intel Xeon).", "melt, quench and vibrations of the glass with PET-MAD, 6 runs (100 atoms): 1,040 to 2,305 s each on 4 vCPUs (AMD EPYC, Intel Xeon).", "r²SCAN relaxation of the glass in our DFT code, 6 runs (100 atoms): 101 to 878 s each on 16 vCPUs (AMD EPYC, Intel Xeon).", "levels of the glass in our DFT code, once with HSE06 and twice with dielectric-dependent PBE0, 6 runs (100 atoms): 205 to 472 s each on 16 vCPUs (AMD EPYC, Intel Xeon).", "melt and quench of the film with PET-MAD, 16 runs (122 atoms): 722 to 2,474 s each on 4 vCPUs (AMD EPYC, Intel Xeon).", "relaxation of the sheet on the film with PET-MAD and D3, 16 runs (158 atoms): 366 to 921 s each on 4 vCPUs (AMD EPYC).", "r²SCAN+rVV10 relaxation of the stack in our DFT code, 16 runs (158 atoms): 73 to 253 s each on 16 vCPUs (AMD EPYC, Intel Xeon)."]}